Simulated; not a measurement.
{"formula": "C14H13PS", "space_group": "P2_1", "property": "spin–orbit splittings at the band edges", "method": {"name": "r²SCAN with spin–orbit coupling", "program": "dft", "known_error": "In our tests on 11 semiconductors with no atom heavier than tellurium, r²SCAN's split-off energies were typically 5% under the measured ones (in Carrier and Wei, arXiv:cond-mat/0403409), while its gaps are usually too narrow, and its spin splittings have had only one test against measurement (Sakano et al., arXiv:1205.3005)."}, "notes": ["The bands, and so the gap, were made self-consistent with spin–orbit coupling, with no atom moved.", "Coordinates of k are in the reciprocal axes of the conventional cell.", "The remaining notes are on the crystal's structure and ground state.", "In a crystal of molecules, the gap in r²SCAN+rVV10 was typically 35 to 45% narrower than by G₀W₀ in our tests."], "structure": {"cell": {"a": 8.244, "b": 9.033, "c": 8.739, "beta": 115.53}, "sites": [["C", "2a", 0.0195, 0, 0.2711], ["C", "2a", 0.0309, 0.0043, 0.9361], ["C", "2a", 0.0394, 0.0934, 0.4049], ["C", "2a", 0.0771, 0.5811, 0.5185], ["C", "2a", 0.1162, 0.3929, 0.7845], ["C", "2a", 0.1534, 0.9187, 0.8754], ["C", "2a", 0.2125, 0.4751, 0.5744], ["C", "2a", 0.2317, 0.3809, 0.7074], ["C", "2a", 0.2598, 0.8103, 0.0136], ["C", "2a", 0.2734, 0.8457, 0.1748], ["C", "2a", 0.3386, 0.6806, -0.0077], ["C", "2a", 0.3629, 0.7536, 0.3137], ["C", "2a", 0.4228, 0.5856, 0.1295], ["C", "2a", 0.4359, 0.6218, 0.2895], ["H", "2a", -0.0116, 0.1125, 0.8775], ["H", "2a", 0.0621, 0.6555, 0.4159], ["H", "2a", 0.0891, 0.4386, 0.0881], ["H", "2a", 0.0746, 0.8618, 0.7559], ["H", "2a", 0.1369, 0.3217, 0.8915], ["H", "2a", 0.1445, 0.1765, 0.4464], ["H", "2a", 0.2436, 0.9953, 0.8524], ["H", "2a", 0.3038, 0.4656, 0.5153], ["H", "2a", 0.3381, 0.2992, 0.7524], ["H", "2a", 0.3315, 0.6521, 0.869], ["H", "2a", 0.3745, 0.7819, 0.4387], ["H", "2a", 0.4758, 0.4808, 0.1106], ["H", "2a", 0.5038, 0.5481, 0.3962], ["P", "2a", 0.1638, 0.0205, 0.1647], ["S", "2a", 0.3233, 0.1934, 0.2386]], "relaxed_in": "r²SCAN+rVV10", "starting_structure": "a measured one from the Crystallography Open Database"}, "values": {"r²SCAN_gap_without_the_coupling_eV": 3.41, "r²SCAN_gap_with_the_coupling_eV": 3.4, "valence_top_at": "near k = (0, 0.25, 0)", "conduction_bottom_at": "Γ", "valence_spin_splitting_meV": 18, "conduction_spin_splitting_meV": 0, "conduction_spin_splitting_coefficient_α_eV_Å": "under 0.05"}, "ground_state": {"method": "r²SCAN+rVV10", "program": "dft", "energy_above_hull_meV_per_atom": 120, "magnetic_order": "none"}, "notes_on_the_results": {"notes": ["Without the coupling, neither edge is a threefold level that lies clear of the other bands, so no split-off energy is given.", "Spins at the valence edge: the band's two branches lie 18 meV apart. The edge lies 0.174 Å⁻¹ from Γ, where time reversal makes them meet, and 12 meV higher than the band there. The mean of the two branches is higher at the edge too, and without the coupling the edge already lies 0.12 Å⁻¹ from Γ. So it has been moved by something besides the splitting, and no linear coefficient describes it. Close to Γ the band's branches part by 2αk, with α of 0.07 eV Å roughly across [0 0 1] and next to nothing along it, which doesn't count as the edge's.", "Spins at the conduction edge: the band's two branches lie within 1 meV of each other. Near Γ they have no splitting that is linear in k, or one with a coefficient under 0.05 eV Å."]}, "run_times": {"this_property": ["r²SCAN single point, 2 runs (58 atoms): 10 s (16 k-points) and 39 s (72 k-points) on 16 vCPUs.", "r²SCAN single point with band energies, 2 runs (58 atoms, 16 k-points): 15 s (bands at 20 k-points) and 34 s (bands at 69 k-points) on 16 vCPUs (AMD EPYC).", "r²SCAN+SOC single point with band energies (58 atoms, 16 k-points, with a search for the band edges over many further k-points): 1.9 min on 16 vCPUs (AMD EPYC).", "Together these used 57 vCPU-minutes."]}}